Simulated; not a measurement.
{"formula": "KAu5", "space_group": "P6/mmm", "property": "Mössbauer parameters", "of": {"nucleus": "197Au"}, "method": {"name": "r²SCAN", "program": "dft", "known_error": "Those of linear gold(I) were 11 to 38% too small, and those of square-planar gold(III) up to 1.9 mm/s off, most of all where the measured one is near zero."}, "notes": ["Spin–orbit coupling is left out, which can move the gradients at and beside Au. In our tests it moved some heavy elements' by next to nothing, and Bi's in Bi₂Se₃ by over half."], "values": {"sites": {"Au1": {"isomer_shift_mm_per_s": null, "quadrupole_splitting_mm_per_s": -2.64, "Vzz_1e21_V_per_m2": -24.9, "asymmetry": 0, "Vzz_axis": "along c"}, "Au2": {"isomer_shift_mm_per_s": null, "quadrupole_splitting_mm_per_s": 2.8, "Vzz_1e21_V_per_m2": 24.3, "asymmetry": 0.74, "Vzz_axis": "at right angles to c"}}}, "structure": {"cell": {"a": 5.739, "c": 4.498}, "sites": [["K", "1a", 0, 0, 0], ["Au", "2c", "1/3", "2/3", 0], ["Au", "3g", 0.5, 0, 0.5]], "relaxed_in": "r²SCAN", "starting_structure": "a measured one from the Crystallography Open Database"}, "ground_state": {"method": "r²SCAN", "program": "dft", "energy_above_hull_meV_per_atom": 0, "magnetic_order": "none"}, "notes_on_the_results": {"notes": ["The parameters are for atoms at rest. Velocities are for the γ ray of 77.3 keV. The splitting has the sign of eQVzz, for the ground level's tabulated quadrupole moment Q of +547 mb (Stone, IAEA, INDC(NDS)-0833, 2021). A site's number counts its element's sites in the structure's order.", "At Au1 the isomer shift comes out as +1.58 mm/s.", "At Au2 the isomer shift comes out as +1.02 mm/s.", "By Löwdin's projections in the DFT code, Au1's d orbitals hold 9.80 electrons, and dxy + dx²−y² − (dxz + dyz)/2 − dz² is +0.07, with z along the axis of Vzz; Au2's d orbitals hold 9.77 electrons, and dxy + dx²−y² − (dxz + dyz)/2 − dz² is −0.06, with z along the axis of Vzz. These counts move charge from anions to cations, so they compare only between sites with like neighbours, and to about 0.03 electron. A positive imbalance makes Vzz more positive, but uneven p orbitals, which aren't counted, often outweigh it.", "The isomer shift is against a source in Pt, from the density at the nucleus by a straight line that is fitted to the measured shifts of 12 sites. It misses those by nearly a fifth of their range, so the shift isn't given as a value."]}, "run_times": {"this_property": ["r²SCAN single point with electric field gradients (6 atoms, 3,528 k-points): 75 s on 4 vCPUs (Intel Xeon).", "r²SCAN single point with electric field gradients on a coarser k-mesh as a check (6 atoms, 1,694 k-points): 13 s on 4 vCPUs (AMD EPYC).", "r²SCAN single point (6 atoms, 891 k-points): 15 s on 4 vCPUs (AMD EPYC).", "Together these used 6.9 vCPU-minutes."]}}